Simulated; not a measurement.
{"formula": "Zr2PtGa2", "space_group": "P4/mbm", "property": "relaxed structure and formation energy", "method": {"name": "r²SCAN", "program": "dft", "known_error": "On alloys and other crystals with few anions or none in our tests, it missed measured formation enthalpies by 0.05 eV per atom and volumes by 1.5% on average. Its competing phases and elements may have used any of our builds. Put on one zero, their energies agreed within 0.13 meV per atom in nine of ten, but about one magnetic run in fifty ended in another state."}, "notes": ["A learned potential took the relaxation's first steps, and DFT finished it. No distortion of lower symmetry was looked for, except any that an order of spins or orbitals brings, so the crystal may be unstable against one.", "The values with spin–orbit coupling rest on a further run, with no atom moved. All the others leave it out.", "The hull is built from a list of measured and predicted phases of these elements, in the same method. Most of those were relaxed by a learned potential and then loosely by DFT, which in a few left the potential's cell as it was.", "In our tests the cohesive energies of 22 transition metals missed by 0.4 eV per atom on average, and a compound carries its elements' errors in proportion.", "The states at the Fermi level are averaged over about 0.1 eV.", "The formation energy is relative to ω-Zr (lower in r²SCAN than its usual form), fcc Pt and α-Ga.", "Our list of phases has no other structure of this formula, so none was compared."], "structure": {"cell": {"a": 6.513, "c": 4.202}, "sites": [["Zr", "4g", 0.172, 0.672, 0], ["Pt", "2b", 0, 0, 0.5], ["Ga", "4h", 0.3649, 0.8649, 0.5]], "relaxed_in": "r²SCAN", "before_relaxation": {"source": "a calculated one from the Alexandria database", "space_group": "P4/mbm", "cell": {"a": 6.568, "c": 4.21}, "sites": [["Zr", "4g", 0.1717, 0.6717, 0], ["Pt", "2b", 0, 0, 0.5], ["Ga", "4h", 0.3646, 0.8646, 0.5]]}}, "values": {"formation_energy_eV_per_atom": -0.919, "energy_above_hull_meV_per_atom": 19, "cohesive_energy_eV_per_atom": 5.47, "band_gap_eV": 0.0, "states_at_fermi_level_per_eV_per_atom": 0.33, "unenhanced_sommerfeld_coefficient_mJ_per_K2_per_mol_of_atoms": 0.78, "density_g_per_cm3": 9.63, "volume_Å3_per_atom": 17.82, "magnetic_order": "none", "formation_energy_with_spin_orbit_eV_per_atom": -0.917, "band_gap_with_spin_orbit_eV": 0.0, "states_at_fermi_level_with_spin_orbit_per_eV_per_atom": 0.3, "dimensions_of_bonding": 3, "is_polar": false, "nearest_neighbours_Å": {"Ga–Ga": 2.49, "Pt–Ga": 2.53, "Zr–Ga": 2.75}, "neighbours": {"Zr": "6 Ga (2 at 2.75 and 4 at 2.91 Å), 5 Zr (1 at 3.17 and 4 at 3.41 Å) and 4 Pt at 3.20 Å", "Pt": "4 Ga at 2.53 Å and 8 Zr at 3.20 Å [cuboctahedron]", "Ga": "1 Ga at 2.49 Å, 2 Pt at 2.53 Å and 6 Zr (2 at 2.75 and 4 at 2.91 Å)"}, "lowest_mixture_of_other_formulas": [{"formula": "ZrPtGa", "space_group": "P-62c", "share_of_atoms": 0.6, "formation_energy_eV_per_atom": -1.08, "structure_is_from": "the Materials Project"}, {"formula": "ZrGa", "space_group": "I4_1/amd", "share_of_atoms": 0.4, "formation_energy_eV_per_atom": -0.724, "structure_is_from": "the Materials Project"}], "energy_above_that_mixture_meV_per_atom": 19}, "notes_on_the_results": {"notes": ["The relaxed crystal is itself among the listed phases, one from Alexandria.", "No lower state came from starting with parallel spins."]}, "run_times": {"relaxation_and_ground_state": ["The learned potential PET-MAD, first guess at the structure, which DFT may not use (10 atoms): 10 s on 4 vCPUs (AMD EPYC).", "r²SCAN single point, 5 runs (10 atoms): from 10 s (180 k-points, light settings) to 18 s (504 k-points) on 4 vCPUs (AMD EPYC), summing to 65 s.", "r²SCAN relaxation (10 atoms, 192 k-points, 6 steps): 21 s on 4 vCPUs (AMD EPYC).", "r²SCAN single point with band energies (10 atoms, 250 k-points, bands at 138 k-points): 12 s on 16 vCPUs (AMD EPYC).", "r²SCAN single point with density of states (10 atoms, 175 k-points, 1,400-point k-mesh for the density of states): 8 s on 16 vCPUs (AMD EPYC).", "r²SCAN+SOC single point with density of states (10 atoms, 175 k-points, 1,400-point k-mesh for the density of states): 26 s on 16 vCPUs (AMD EPYC).", "Together these used 19 vCPU-minutes."]}}